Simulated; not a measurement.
{"formula": "BaPd(IO3)4", "space_group": "P1", "property": "Seebeck coefficient against doping and temperature", "of": {"carriers": "holes"}, "method": {"name": "Boltzmann equation at a constant relaxation time, on r²SCAN's bands with spin–orbit coupling", "program": "The DFT code and BoltzTraP2 26.3.1", "known_error": "In our only tests with gaps over 1 eV in r²SCAN, on three oxides and TiCoSb, whose gaps reach 2.2 eV, it fell short of all 14 measured coefficients, typically by a third."}, "notes": ["BoltzTraP2 interpolated the bands from 341 k-points that symmetry leaves distinct, and misses further points near the edges by about 1 meV.", "Each mass is that of one parabolic band with as many holes and the same conductivity or Seebeck coefficient.", "The values without an axis are for grains of all orientations side by side. In so low a symmetry the axes are the conductivity's principal ones, which are found anew at each doping and temperature.", "While one sign of carrier conducts, the coefficient depends on how the relaxation time changes with energy, and not on its length. The second set of values has scattering in proportion to the density of states, which in doped crystals missed measurements by more, nearly always falling short, and sometimes had the wrong sign.", "Doping only moves the Fermi level in the static crystal's bands, which is crude at 10²¹ per cm³. Phonon drag and polarons are left out, and whether the crystal can be so doped or so heated isn't calculated.", "The remaining notes are on the crystal's structure and ground state.", "In our tests on compounds of Rh, Ir, Pd, Pt or Au with oxygen or a halogen, the gap in r²SCAN was typically 30 to 50% narrower than HSE06's, which may itself be too wide."], "caution": "Some of these results are doubtful; see the notes after them.", "structure": {"cell": {"a": 5.835, "b": 7.374, "c": 8.109, "alpha": 105.35, "beta": 94.36, "gamma": 112.66}, "sites": [["Ba", "1a", 0.0008, 0.0003, 0.0003], ["Pd", "1a", 0.2191, 0.9977, 0.4747], ["I", "1a", 0.3011, 0.6928, 0.6898], ["I", "1a", 0.3075, 0.6432, 0.1739], ["I", "1a", 0.6111, 0.3441, 0.848], ["I", "1a", 0.6823, 0.308, 0.3425], ["O", "1a", 0.0326, 0.3955, 0.0943], ["O", "1a", 0.0801, 0.7809, 0.5928], ["O", "1a", 0.111, 0.7894, 0.2356], ["O", "1a", 0.1692, 0.697, 0.8862], ["O", "1a", 0.2919, 0.2109, 0.7066], ["O", "1a", 0.3401, 0.2131, 0.3528], ["O", "1a", 0.424, 0.6436, 0.3865], ["O", "1a", 0.483, 0.3109, 0.0417], ["O", "1a", 0.5765, 0.9396, 0.774], ["O", "1a", 0.6306, 0.6018, 0.8781], ["O", "1a", 0.688, 0.0639, 0.2283], ["O", "1a", 0.8121, 0.3393, 0.5637]], "relaxed_in": "r²SCAN", "starting_structure": "a measured one from the Crystallography Open Database"}, "values": {"net_doping_per_cm3": [1e+18, 1e+19, 1e+20, 1e+21], "seebeck_coefficient_microvolt_per_K": {"300 K": [762, 563, 365, 167], "600 K": [800, 601, 403, 201], "900 K": [811, 612, 414, 210]}, "seebeck_coefficient_with_scattering_by_density_of_states_microvolt_per_K": {"300 K": [722, 523, 326, 137], "600 K": [784, 586, 387, 188], "900 K": [804, 605, 407, 205]}, "seebeck_coefficient_by_axis_microvolt_per_K": {"best conducting": {"300 K": [754, 555, 356, 155], "600 K": [787, 588, 389, 187], "900 K": [801, 603, 404, 201]}, "second": {"300 K": [779, 580, 381, 183], "600 K": [847, 648, 450, 248], "900 K": [840, 642, 443, 238]}, "third": {"300 K": [788, 590, 394, 217], "600 K": [794, 595, 396, 192], "900 K": [802, 604, 405, 201]}}, "conductivity_over_relaxation_time_1e18_per_ohm_m_s": {"300 K": [0.0016, 0.016, 0.16, 1.4], "600 K": [0.00091, 0.0091, 0.09, 0.82], "900 K": [0.00062, 0.0062, 0.062, 0.57]}, "conductivity_over_relaxation_time_by_axis_1e18_per_ohm_m_s": {"best conducting": {"300 K": [0.0036, 0.036, 0.35, 3.0], "600 K": [0.0018, 0.018, 0.18, 1.6], "900 K": [0.0012, 0.012, 0.12, 1.0]}, "second": {"300 K": [0.00071, 0.0071, 0.07, 0.64], "600 K": [0.00056, 0.0056, 0.056, 0.54], "900 K": [0.00046, 0.0046, 0.046, 0.44]}, "third": {"300 K": [0.00065, 0.0065, 0.064, 0.56], "600 K": [0.00038, 0.0038, 0.038, 0.34], "900 K": [0.00025, 0.0025, 0.025, 0.23]}}, "fermi_level_below_the_valence_band_top_eV": {"300 K": [-0.18, -0.12, -0.06, 0.0], "600 K": [-0.41, -0.29, -0.18, -0.05], "900 K": [-0.65, -0.48, -0.3, -0.11]}, "conductivity_mass_in_electron_masses": {"300 K": [17, 17, 17, 20], "600 K": [31, 31, 31, 34], "900 K": [45, 45, 46, 49]}, "seebeck_mass_in_electron_masses": {"300 K": [8.0, 8.0, 7.9, 7.2], "600 K": [5.4, 5.4, 5.3, 4.8], "900 K": [3.9, 3.9, 3.9, 3.5]}, "highest_power_factor_over_relaxation_time_1e10_W_per_m_K2_s": {"300 K": 4.0, "600 K": 3.3, "900 K": 2.5}, "doping_at_that_power_factor_per_cm3": {"300 K": 7e+20, "600 K": 1e+21, "900 K": 1e+21}, "seebeck_coefficient_at_that_power_factor_microvolt_per_K": {"300 K": 194, "600 K": 201, "900 K": 210}, "gap_of_these_bands_eV": 2.28}, "ground_state": {"method": "r²SCAN", "program": "dft", "energy_above_hull_meV_per_atom": 0, "magnetic_order": "none"}, "notes_on_the_results": {"notes": ["The holes are so heavy that they may hop rather than move in bands, which the calculation assumes.", "The bands have a gap of 2.28 eV, against a gap of 2.35 eV without spin–orbit coupling.", "Within 0.3 eV of their top, the valence bands have maxima at the zone-boundary point k = (0, 0, 0.5) (one valley) and at the zone-boundary point k = (0, 0, 0.5) (one valley, 0.08 eV lower). Here k is in the reciprocal axes of the conventional cell. Valleys with a barrier of under 15 meV between them count as one.", "The highest power factor is sought among the dopings of 10¹⁷ to 10²¹ per cm³ that give the coefficient the carriers' own sign, and leave the Fermi level within 0.5 eV of the gap. At 600 and 900 K it is still rising at one of those limits."]}, "run_times": {"this_property": ["r²SCAN+SOC single point with band energies, 3 runs (18 atoms, 36 k-points): from 54 s (bands at 71 k-points) to 2.3 min (bands at 155 k-points) on 16 vCPUs (AMD EPYC), summing to 5.2 min.", "BoltzTraP2, band interpolation and Boltzmann transport (18 atoms, 16 bands, 341 irreducible k-points): 5 s on 4 vCPUs (Intel Xeon).", "BoltzTraP2, band interpolation and search for valleys (18 atoms, 16 bands, 341 irreducible k-points): 2 s on 4 vCPUs (Intel Xeon).", "Together these used 84 vCPU-minutes."]}}